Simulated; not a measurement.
{"formula": "Mg2CdS3", "space_group": "Fdd2", "property": "Raman spectrum", "method": {"name": "harmonic modes at Γ, from force constants, Born charges and Raman tensors by perturbation theory in r²SCAN, with Placzek's formula for a powder's areas at 532 nm and 300 K, off resonance", "program": "The DFT code, with our own scripts for the modes, their symmetries and their areas", "known_error": "In our tests on 40 insulators, half of 110 measured Raman lines were met within 1.4%, and nine in ten within 7%; the line of largest area was the one that is measured strongest in 8 of 10 crystals (whose spectra we took from memory), and no efficiency was set against a measured one."}, "notes": ["Strongest means of largest area. Widths aren't calculated, and a narrow line may stand taller.", "Only a few kinds of bond are examined in naming a mode's motion, so it may also stretch others.", "Stability away from Γ wasn't calculated.", "The remaining notes are on the crystal's structure and ground state.", "The gap in r²SCAN is typically 20 to 30% too narrow, by our tests."], "caution": "Some of these results are doubtful; see the notes after them.", "structure": {"cell": {"a": 8.102, "b": 24.308, "c": 11.464}, "sites": [["Mg", "8a", 0, 0, 0], ["Mg", "8a", 0, 0, 0.4994], ["Mg", "16b", 0.0008, 0.166, 0.4989], ["Cd", "16b", 0.0007, 0.3319, 0.4992], ["S", "16b", 0.0003, 0.2464, 0.3703], ["S", "16b", 0.0077, 0.0814, 0.8751], ["S", "16b", 0.0073, 0.4171, 0.8775]], "relaxed_in": "r²SCAN", "starting_structure": "a calculated one from the Alexandria database"}, "values": {"lines_allowed_by_symmetry": 69, "strongest_line_cm-1": 83, "strongest_line_percent_of_area": 16, "strongest_line_efficiency_1e-9_per_cm_per_sr": 30, "total_efficiency_1e-9_per_cm_per_sr": 190, "lines": [{"frequency_cm-1": 43, "symmetry": "A1", "area_percent_of_strongest": null, "kinetic_energy_and_motion": "Cd 69%, S 24%"}, {"frequency_cm-1": 50, "symmetry": "B2", "area_percent_of_strongest": "<1", "kinetic_energy_and_motion": "Cd 55%, S 30%, Mg 15%"}, {"frequency_cm-1": 56, "symmetry": "B1", "area_percent_of_strongest": 17, "kinetic_energy_and_motion": "Cd 82%, S 15%"}, {"frequency_cm-1": 59, "symmetry": "A2", "area_percent_of_strongest": 4, "kinetic_energy_and_motion": "Cd 79%, S 17%"}, {"frequency_cm-1": 66, "symmetry": "B2", "area_percent_of_strongest": 8, "kinetic_energy_and_motion": "Cd 62%, S 25%"}, {"frequency_cm-1": 68, "symmetry": "A2", "area_percent_of_strongest": "<1", "kinetic_energy_and_motion": "Cd 79%, S 16%"}, {"frequency_cm-1": 71, "symmetry": "B1", "area_percent_of_strongest": "<1", "kinetic_energy_and_motion": "Cd 79%, S 16%"}, {"frequency_cm-1": 72, "symmetry": "A1", "area_percent_of_strongest": 27, "kinetic_energy_and_motion": "Cd 75%, S 18%"}, {"frequency_cm-1": 79, "symmetry": "A2", "area_percent_of_strongest": 8, "kinetic_energy_and_motion": "Cd 73%, S 18%"}, {"frequency_cm-1": 83, "symmetry": "A1", "area_percent_of_strongest": 100, "kinetic_energy_and_motion": "S 38%, Cd 31%, Mg 31%"}, {"frequency_cm-1": 89, "symmetry": "B1", "area_percent_of_strongest": 71, "kinetic_energy_and_motion": "S 40%, Mg 32%, Cd 29%"}, {"frequency_cm-1": 91, "symmetry": "B2", "area_percent_of_strongest": 12, "kinetic_energy_and_motion": "S 37%, Cd 34%, Mg 29%"}, {"frequency_cm-1": 100, "symmetry": "B2", "area_percent_of_strongest": 59, "kinetic_energy_and_motion": "S 38%, Cd 31%, Mg 31%"}, {"frequency_cm-1": 104, "symmetry": "B1", "area_percent_of_strongest": 8, "kinetic_energy_and_motion": "S 52%, Mg 45%"}, {"frequency_cm-1": 105, "symmetry": "A2", "area_percent_of_strongest": "<1", "kinetic_energy_and_motion": "S 51%, Mg 46%"}, {"frequency_cm-1": 113, "symmetry": "A1", "area_percent_of_strongest": 57, "kinetic_energy_and_motion": "S 40%, Mg 39%, Cd 21%"}, {"frequency_cm-1": 123, "symmetry": "A2", "area_percent_of_strongest": "<1", "kinetic_energy_and_motion": "S 46%, Mg 46%"}, {"frequency_cm-1": 124, "symmetry": "B1", "area_percent_of_strongest": "<1", "kinetic_energy_and_motion": "S 52%, Mg 47%"}, {"frequency_cm-1": 136, "symmetry": "B2", "area_percent_of_strongest": 12, "kinetic_energy_and_motion": "S 46%, Mg 43%"}, {"frequency_cm-1": 145, "symmetry": "B1", "area_percent_of_strongest": 7, "kinetic_energy_and_motion": "S 49%, Mg 44%"}, {"frequency_cm-1": 153, "symmetry": "A2", "area_percent_of_strongest": 3, "kinetic_energy_and_motion": "S 53%, Mg 42%"}, {"frequency_cm-1": 154, "symmetry": "A1", "area_percent_of_strongest": 4, "kinetic_energy_and_motion": "Mg 48%, S 47%"}, {"frequency_cm-1": 155, "symmetry": "B2", "area_percent_of_strongest": 1, "kinetic_energy_and_motion": "S 49%, Mg 43%"}, {"frequency_cm-1": 163, "symmetry": "B1", "area_percent_of_strongest": "<1", "kinetic_energy_and_motion": "S 58%, Mg 39%"}, {"frequency_cm-1": 197, "symmetry": "B2", "area_percent_of_strongest": 1, "kinetic_energy_and_motion": "S 44%, Mg 30%, Cd 25%"}, {"frequency_cm-1": 208, "symmetry": "A1", "area_percent_of_strongest": 5, "kinetic_energy_and_motion": "S 52%, Cd 25%, Mg 23%; stretches Cd–S"}, {"frequency_cm-1": 213, "symmetry": "B1", "area_percent_of_strongest": "<1", "kinetic_energy_and_motion": "S 52%, Mg 26%, Cd 23%; stretches Cd–S"}, {"frequency_cm-1": 218, "symmetry": "A2", "area_percent_of_strongest": 3, "kinetic_energy_and_motion": "S 52%, Mg 29%, Cd 19%"}, {"frequency_cm-1": 233, "symmetry": "A1", "area_percent_of_strongest": 5, "kinetic_energy_and_motion": "S 56%, Mg 30%; stretches Cd–S"}, {"frequency_cm-1": 241, "symmetry": "B2", "area_percent_of_strongest": "<1", "kinetic_energy_and_motion": "S 63%, Mg 24%; stretches Cd–S"}, {"frequency_cm-1": 243, "symmetry": "B1", "area_percent_of_strongest": "<1", "kinetic_energy_and_motion": "S 68%, Mg 19%; stretches Cd–S"}, {"frequency_cm-1": 251, "symmetry": "B2", "area_percent_of_strongest": 13, "kinetic_energy_and_motion": "S 71%, Mg 19%; stretches Cd–S"}, {"frequency_cm-1": 251, "symmetry": "A2", "area_percent_of_strongest": "<1", "kinetic_energy_and_motion": "S 69%, Cd 16%; stretches Cd–S"}, {"frequency_cm-1": 259, "symmetry": "B1", "area_percent_of_strongest": 5, "kinetic_energy_and_motion": "S 81%; stretches Cd–S"}, {"frequency_cm-1": 265, "symmetry": "A1", "area_percent_of_strongest": 26, "kinetic_energy_and_motion": "S 82%; stretches Cd–S"}, {"frequency_cm-1": 266, "symmetry": "A2", "area_percent_of_strongest": 2, "kinetic_energy_and_motion": "S 83%; stretches Cd–S"}, {"frequency_cm-1": 270, "symmetry": "B2", "area_percent_of_strongest": 20, "kinetic_energy_and_motion": "S 92%; stretches Cd–S"}, {"frequency_cm-1": 271, "symmetry": "A1", "area_percent_of_strongest": 52, "kinetic_energy_and_motion": "S 95%; stretches Cd–S"}, {"frequency_cm-1": 272, "symmetry": "A2", "area_percent_of_strongest": "<1", "kinetic_energy_and_motion": "S 98%"}, {"frequency_cm-1": 273, "symmetry": "A1", "area_percent_of_strongest": 17, "kinetic_energy_and_motion": "S 98%"}, {"frequency_cm-1": 280, "symmetry": "B1", "area_percent_of_strongest": 7, "kinetic_energy_and_motion": "S 87%; stretches Cd–S"}, {"frequency_cm-1": 283, "symmetry": "A1", "area_percent_of_strongest": 13, "kinetic_energy_and_motion": "S 88%"}, {"frequency_cm-1": 283, "symmetry": "B2", "area_percent_of_strongest": 4, "kinetic_energy_and_motion": "S 87%"}, {"frequency_cm-1": 285, "symmetry": "A2", "area_percent_of_strongest": "<1", "kinetic_energy_and_motion": "S 87%; stretches Cd–S"}, {"frequency_cm-1": 289, "symmetry": "A2", "area_percent_of_strongest": "<1", "kinetic_energy_and_motion": "S 100%"}, {"frequency_cm-1": 315, "symmetry": "B2", "area_percent_of_strongest": "<1", "kinetic_energy_and_motion": "Mg 75%, S 25%; stretches Mg–S"}, {"frequency_cm-1": 316, "symmetry": "B1", "area_percent_of_strongest": "<1", "kinetic_energy_and_motion": "Mg 70%, S 30%; stretches Mg–S"}, {"frequency_cm-1": 324, "symmetry": "B2", "area_percent_of_strongest": "<1", "kinetic_energy_and_motion": "Mg 64%, S 36%; stretches Mg–S"}, {"frequency_cm-1": 324, "symmetry": "A1", "area_percent_of_strongest": 2, "kinetic_energy_and_motion": "Mg 63%, S 36%; stretches Mg–S"}, {"frequency_cm-1": 327, "symmetry": "A2", "area_percent_of_strongest": 8, "kinetic_energy_and_motion": "Mg 65%, S 35%; stretches Mg–S"}, {"frequency_cm-1": 330, "symmetry": "B2", "area_percent_of_strongest": "<1", "kinetic_energy_and_motion": "Mg 61%, S 39%; stretches Mg–S"}, {"frequency_cm-1": 331, "symmetry": "A1", "area_percent_of_strongest": 2, "kinetic_energy_and_motion": "Mg 56%, S 44%; stretches Mg–S"}, {"frequency_cm-1": 331, "symmetry": "A2", "area_percent_of_strongest": 2, "kinetic_energy_and_motion": "Mg 59%, S 41%; stretches Mg–S"}, {"frequency_cm-1": 332, "symmetry": "B1", "area_percent_of_strongest": "<1", "kinetic_energy_and_motion": "Mg 55%, S 45%; stretches Mg–S"}, {"frequency_cm-1": 335, "symmetry": "B1", "area_percent_of_strongest": 1, "kinetic_energy_and_motion": "Mg 63%, S 37%; stretches Mg–S"}, {"frequency_cm-1": 335, "symmetry": "A1", "area_percent_of_strongest": 3, "kinetic_energy_and_motion": "Mg 55%, S 45%; stretches Mg–S"}, {"frequency_cm-1": 336, "symmetry": "B2", "area_percent_of_strongest": 2, "kinetic_energy_and_motion": "Mg 59%, S 41%; stretches Mg–S"}, {"frequency_cm-1": 337, "symmetry": "B1", "area_percent_of_strongest": 2, "kinetic_energy_and_motion": "Mg 54%, S 46%; stretches Mg–S"}, {"frequency_cm-1": 338, "symmetry": "B1", "area_percent_of_strongest": 2, "kinetic_energy_and_motion": "Mg 58%, S 42%; stretches Mg–S"}, {"frequency_cm-1": 339, "symmetry": "B2", "area_percent_of_strongest": 1, "kinetic_energy_and_motion": "Mg 55%, S 45%; stretches Mg–S"}, {"frequency_cm-1": 340, "symmetry": "A2", "area_percent_of_strongest": 5, "kinetic_energy_and_motion": "Mg 57%, S 43%; stretches Mg–S"}, {"frequency_cm-1": 342, "symmetry": "B2", "area_percent_of_strongest": "<1", "kinetic_energy_and_motion": "Mg 54%, S 46%; stretches Mg–S"}, {"frequency_cm-1": 343, "symmetry": "A2", "area_percent_of_strongest": 2, "kinetic_energy_and_motion": "Mg 55%, S 45%; stretches Mg–S"}, {"frequency_cm-1": 344, "symmetry": "A1", "area_percent_of_strongest": 5, "kinetic_energy_and_motion": "Mg 51%, S 49%; stretches Mg–S"}, {"frequency_cm-1": 345, "symmetry": "B1", "area_percent_of_strongest": "<1", "kinetic_energy_and_motion": "Mg 51%, S 49%; stretches Mg–S"}, {"frequency_cm-1": 347, "symmetry": "A1", "area_percent_of_strongest": "<1", "kinetic_energy_and_motion": "S 51%, Mg 49%; stretches Mg–S"}, {"frequency_cm-1": 348, "symmetry": "B2", "area_percent_of_strongest": "<1", "kinetic_energy_and_motion": "Mg 52%, S 48%; stretches Mg–S"}, {"frequency_cm-1": 375, "symmetry": "A2", "area_percent_of_strongest": "<1", "kinetic_energy_and_motion": "Mg 54%, S 45%; stretches Mg–S"}, {"frequency_cm-1": 384, "symmetry": "B1", "area_percent_of_strongest": "<1", "kinetic_energy_and_motion": "Mg 57%, S 42%; stretches Mg–S"}], "optical_modes_by_where_symmetry_allows_them": {"Raman": "17A2", "Raman and infrared": "16A1 + 18B1 + 18B2"}, "mean_electronic_permittivity": 4.25}, "ground_state": {"method": "r²SCAN", "program": "dft", "energy_above_hull_meV_per_atom": 21, "magnetic_order": "none"}, "notes_on_the_results": {"notes": ["Its lines under 50 cm⁻¹ aren't counted among the strongest, in the shares or in the efficiencies. They lie close to the laser's own line, and their areas go nearly as the inverse square of an unsure frequency. As calculated, and in percent of the strongest line above 50 cm⁻¹, the area is 8 at 43 cm⁻¹.", "The line at 89 cm⁻¹ is 71% as strong as the strongest, so the calculation's error could make them change places.", "In the vibration at 83 cm⁻¹, with the largest move of an atom taken as 0.1 Å, the first-order changes of length include −0.02 to +0.02 Å for Cd–S (2.54 to 2.55 Å long).", "For the three strongest lines above 50 cm⁻¹, the sites with at least 15% of the kinetic energy are: Cd (31%), S3 (26%) and Mg3 (23%) in the A1 line at 83 cm⁻¹; Cd (29%) and S1 (28%) in the B1 line at 89 cm⁻¹; Cd (31%) and S3 (29%) in the B2 line at 100 cm⁻¹. An element's sites are numbered in the structure's order.", "Polar modes are given at their transverse frequencies, with only the Raman area that is scattered within about 15 cm⁻¹ of those. Their longitudinal and oblique waves scatter at other frequencies, up to 407 cm⁻¹, and are left out of the lines, the total and the shares."]}, "run_times": {"this_property": ["r²SCAN DFPT Γ-point phonons, permittivity and Born charges with their ground state (24 atoms, 25 k-points, further k-points of its own for the field's response): 98 s on 16 vCPUs (AMD EPYC).", "r²SCAN DFPT Raman tensors and χ⁽²⁾ with their ground state (24 atoms, 9 k-points, 72-point k-mesh for the density and further k-points of its own for the field's response): 5.6 min on 16 vCPUs (Intel Xeon).", "Together these used 1.9 vCPU-hours."]}}